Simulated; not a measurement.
{"material": "amorphous Sn₂₉Al₂₇Si₂₃In₂₁ oxide", "family": "amorphous oxide semiconductors", "design": {"base": "In", "second": "Al", "second_percent": 27, "third": "Si", "third_percent": 23, "fourth": "Sn", "fourth_percent": 29}, "nominal_atomic_percent": {"Al": 9.78, "In": 7.61, "O": 63.77, "Si": 8.33, "Sn": 10.51}, "method": "The learned potential PET-MAD-S 1.6 cooled 6 melts of about 101 atoms (starting temperature 3500 to 4200 K) at 78 to 91 K/ps, with its pressure corrected to DFT's, to 45% of their starting temperature, and then to 300 K in a few ps. r²SCAN+rVV10 then relaxed each glass's atoms and volume at 0 K. Springs kept the hot anions from pairing. So fast a quench leaves more disorder than a real glass has, and the composition may really crystallise or unmix. VASP then calculated the cells in r²SCAN+rVV10 at one k-point, without spin. A cell counts as relaxed if no force is over 0.15 eV/Å. A learned potential proposes how the ions follow a strain or a field, and directions in which it slides are pinned. That can leave one cell's modulus a fifth too high. The moduli are Voigt's averages, an upper bound. Neighbours are counted within 1.32 times the cation's usual distance to its three nearest anions, and their means are over the cations. The mean bond length averages each kind of bond's median. The formation energy is from the elements' crystals and molecules, whose runs had their own cutoff and k-meshes, with no correction. The electrons' responses are plain r²SCAN's. The spectrum is of independent electrons on a finer mesh, with the empty bands raised by HSE06's shift. Tauc's line is fitted where α is 30,000 to 200,000 per cm, and no gap is given where it ends well below the cells' lowest transitions. The index is at 633 nm, from ε∞ in a finite field, with that spectrum's dispersion.", "check_against_measurements": {"summary": "Against measurements on dense films and bulk glasses of oxides and oxynitrides, this method's mean error, and its root-mean-square error in a change, were: density 1% low and 5% (45 cases); Young's modulus 18% low and 21% (29 cases); index 1% high and 3% (34 cases); dielectric constant κ 3% low and 37% (76 cases); Tauc gap 13% low and 23% (31 cases, and 1 with no value). Over amorphous materials of all sorts, they were 1% high and 2% for 50 bond lengths, and 1% high and 13% for 53 coordination numbers. No formation energy or thermal conductivity was compared.", "properties": {"density": {"bar": "met", "least_change_taken_as_resolved": "12%"}, "Young's modulus": {"bar": "missed, with an error in a change of 21% (23% among films), against a bar of 11% and 64% for predicting no change", "least_change_taken_as_resolved": "26%"}, "refractive index": {"bar": "missed, with an error in a change of 4.1% among films, against a bar of 3.5% and 19% for predicting no change", "least_change_taken_as_resolved": "7%"}, "dielectric constant κ": {"bar": "missed, with an error in a change of 37% (45% among films), against a bar of 15% and 90% for predicting no change", "least_change_taken_as_resolved": "57%"}, "mean bond length": {"bar": "missed, with an error in a change of 2.7% among films, against a bar of 2% and 22% for predicting no change", "least_change_taken_as_resolved": "4%"}, "mean coordination number": {"bar": "missed, with an error in a change of 13% (15% among films), against a bar of 10% and 69% for predicting no change", "least_change_taken_as_resolved": "17%"}}}, "density_g_per_cm3": {"mean": 4.872, "standard_error": 0.041, "cells": 6}, "youngs_modulus_gpa": {"mean": 111.918, "standard_error": 5.12, "cells": 6}, "refractive_index": {"mean": 1.833, "standard_error": 0.007, "cells": 4}, "static_dielectric_constant": {"mean": 10.485, "standard_error": 0.613, "cells": 4}, "tauc_gap_ev": {"mean": 3.317, "standard_error": 0.032, "cells": 4}, "mean_coordination": {"mean": 5.041, "standard_error": 0.045, "cells": 6}, "mean_bond_length_angstrom": {"mean": 1.947, "standard_error": 0.009, "cells": 6}, "formation_energy_ev_per_atom": {"mean": -2.39, "standard_error": 0.006, "cells": 6}, "reuss_lower_bound_on_youngs_modulus_gpa": 95.337, "neighbours": {"Al": {"O": {"number": 4.61, "median_distance_angstrom": 1.813}}, "In": {"O": {"number": 5.681, "median_distance_angstrom": 2.166}}, "O": {"Al": {"number": 0.703, "median_distance_angstrom": 1.813}, "In": {"number": 0.69, "median_distance_angstrom": 2.166}, "Si": {"number": 0.525, "median_distance_angstrom": 1.634}, "Sn": {"number": 0.948, "median_distance_angstrom": 2.06}}, "Si": {"O": {"number": 4.06, "median_distance_angstrom": 1.634}}, "Sn": {"O": {"number": 5.734, "median_distance_angstrom": 2.06}}}, "spectrum": {"note": "Near and below the gap it includes the defect states that so fast a quench leaves.", "photon_energy_ev": [2.3, 2.8, 3.3, 3.8, 4.3, 4.8, 5.3, 5.8, 6.3], "epsilon_2": [0.0, 0.0, 0.013, 0.071, 0.278, 0.566, 0.846, 1.086, 1.236]}, "notes_on_the_results": {"remarks": ["HSE06's highest filled and lowest empty levels at Γ, which may be a defect's, lie 3.01, 3.10, 3.47, 2.86 eV apart in the cells. It puts the six levels on each side of the gap 1.17 eV further apart, on average, than r²SCAN does.", "Tauc's line is fitted to the cells' mean r²SCAN spectrum of independent electrons, raised by that much, where α is 30,000 to 200,000 cm⁻¹. α first reaches 10,000 cm⁻¹ at 3.90 eV and 100,000 cm⁻¹ at 5.20 eV.", "The cells' own indices are 1.852, 1.820, 1.834, 1.827, and those cells' mean density is 4.862 g/cm³."]}, "run_times": ["melt and quench on the learned potential PET-MAD-S 1.6 (with VASP's single points, to correct its pressure), 6 runs (99 to 102 atoms): 2,311 to 9,537 s each on 16 vCPUs (AMD EPYC, Intel Xeon).", "r²SCAN+rVV10 relaxation in VASP, 6 runs (99 to 102 atoms): 441 to 2,252 s each on 16 vCPUs (AMD EPYC, Intel Xeon).", "r²SCAN response to a field in VASP, 4 runs (100 to 102 atoms): 891 to 2,800 s each on 16 vCPUs (AMD EPYC, Intel Xeon).", "r²SCAN+rVV10 force constants in VASP, 4 runs (100 to 102 atoms): 755 to 1,185 s each on 16 vCPUs (AMD EPYC).", "r²SCAN+rVV10 elastic constants in VASP, 6 runs (99 to 102 atoms): 932 to 1,824 s each on 16 vCPUs (AMD EPYC, Intel Xeon).", "HSE06 levels in VASP, 4 runs (100 to 102 atoms): 229 to 242 s each on 16 vCPUs (AMD EPYC).", "r²SCAN optical spectrum in VASP, 4 runs (100 to 102 atoms): 1,408 to 1,828 s each on 16 vCPUs (AMD EPYC)."]}